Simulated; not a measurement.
{"formula": "Ca3InAs2N", "space_group": "Immm", "property": "Seebeck coefficient against doping and temperature", "of": {"carriers": "holes"}, "method": {"name": "Boltzmann equation at a constant relaxation time, on r²SCAN's bands with spin–orbit coupling", "program": "The DFT code and BoltzTraP2 26.3.1", "known_error": "In our tests on six undoped semimetals at 300 K, it had the wrong sign in four, and missed the measured coefficients by 9 to 177 μV/K. In later tests with the DFT code on ScAs and WSi₂, whose bands overlap by over 1 eV, it had the right signs, and missed their small coefficients by up to 7 μV/K. In our tests on 18 doped crystals with gaps under 1 eV in r²SCAN, it missed 76 measured coefficients by 24 μV/K in the median, and nine in ten by under 100."}, "notes": ["BoltzTraP2 interpolated the bands from 228 k-points that symmetry leaves distinct, and misses further points near the edges by about 1 meV.", "The undoped values hang on the gap, and the coefficient above all on the assumption that electrons and holes have the same relaxation time.", "Each mass is that of one parabolic band with as many holes and the same conductivity or Seebeck coefficient. Those are of the holes alone, and count the undoped crystal's own among them.", "The values without an axis are for grains of all orientations side by side.", "While one sign of carrier conducts, the coefficient depends on how the relaxation time changes with energy, and not on its length. The second set of values has scattering in proportion to the density of states, which in doped crystals missed measurements by more, nearly always falling short, and sometimes had the wrong sign.", "Doping only moves the Fermi level in the static crystal's bands, which is crude at 10²¹ per cm³. Phonon drag and polarons are left out, and whether the crystal can be so doped or so heated isn't calculated."], "caution": "Some of these results are doubtful; see the notes after them.", "structure": {"cell": {"a": 4.421, "b": 4.594, "c": 15.184}, "sites": [["Ca", "2a", 0, 0, 0], ["Ca", "4j", 0.5, 0, 0.335], ["In", "2c", 0.5, 0.5, 0], ["As", "4j", 0.5, 0, 0.1374], ["N", "2d", 0.5, 0, 0.5]], "relaxed_in": "r²SCAN", "starting_structure": "a calculated one from the Alexandria database"}, "values": {"net_doping_per_cm3": [1e+18, 1e+19, 1e+20, 1e+21], "seebeck_coefficient_microvolt_per_K": {"300 K": [-65, 74, 99, 44], "600 K": [-90, -46, 153, 83], "900 K": [-95, -77, 96, 115]}, "seebeck_coefficient_with_scattering_by_density_of_states_microvolt_per_K": {"300 K": [-122, -133, 25, 15], "600 K": [-76, -91, -74, 26], "900 K": [-64, -69, -92, 18]}, "seebeck_coefficient_by_axis_microvolt_per_K": {"a": {"300 K": [121, 189, 92, 45], "600 K": [10, 82, 171, 82], "900 K": [-37, -8, 161, 114]}, "b": {"300 K": [-122, -23, 100, 50], "600 K": [-136, -118, 119, 93], "900 K": [-139, -131, 19, 128]}, "c": {"300 K": [-68, 71, 108, 39], "600 K": [-76, -30, 160, 75], "900 K": [-69, -51, 112, 106]}}, "conductivity_over_relaxation_time_1e18_per_ohm_m_s": {"300 K": [0.81, 0.79, 3.7, 29], "600 K": [2.4, 2.2, 3.8, 28], "900 K": [5.0, 4.8, 4.9, 26]}, "conductivity_over_relaxation_time_by_axis_1e18_per_ohm_m_s": {"a": {"300 K": [0.39, 0.76, 4.7, 34], "600 K": [1.4, 1.4, 4.4, 32], "900 K": [3.5, 3.4, 4.8, 30]}, "b": {"300 K": [1.2, 0.88, 2.6, 25], "600 K": [3.7, 3.1, 3.1, 24], "900 K": [7.1, 6.6, 5.0, 23]}, "c": {"300 K": [0.79, 0.73, 3.8, 29], "600 K": [2.3, 2.1, 3.9, 28], "900 K": [4.5, 4.4, 4.8, 26]}}, "undoped_seebeck_coefficient_microvolt_per_K": {"300 K": -80, "600 K": -95, "900 K": -97}, "undoped_seebeck_coefficient_with_scattering_by_density_of_states_microvolt_per_K": {"300 K": -115, "600 K": -74, "900 K": -64}, "undoped_seebeck_coefficient_by_axis_microvolt_per_K": {"a": {"300 K": 94, "600 K": 1, "900 K": -40}, "b": {"300 K": -127, "600 K": -138, "900 K": -140}, "c": {"300 K": -80, "600 K": -81, "900 K": -71}}, "undoped_conductivity_over_relaxation_time_1e18_per_ohm_m_s": {"300 K": 0.86, "600 K": 2.5, "900 K": 5.0}, "undoped_conductivity_over_relaxation_time_by_axis_1e18_per_ohm_m_s": {"a": {"300 K": 0.37, "600 K": 1.4, "900 K": 3.5}, "b": {"300 K": 1.4, "600 K": 3.8, "900 K": 7.1}, "c": {"300 K": 0.84, "600 K": 2.3, "900 K": 4.6}}, "undoped_carriers_of_each_sign_per_cm3": {"300 K": 3e+18, "600 K": 1.3e+19, "900 K": 3.4e+19}, "fermi_level_below_the_valence_band_top_eV": {"300 K": [-0.03, 0.01, 0.1, 0.33], "600 K": [-0.06, -0.04, 0.07, 0.31], "900 K": [-0.08, -0.07, 0.02, 0.29]}, "conductivity_mass_in_electron_masses": {"300 K": [0.54, 0.57, 0.76, 0.97], "600 K": [0.73, 0.74, 0.81, 1.0], "900 K": [0.86, 0.86, 0.89, 1.1]}, "seebeck_mass_in_electron_masses": {"300 K": [0.56, 0.58, 0.78, 1.5], "600 K": [0.81, 0.82, 0.96, 1.5], "900 K": [1.1, 1.1, 1.1, 1.5]}, "highest_power_factor_over_relaxation_time_1e10_W_per_m_K2_s": {"300 K": 6.0, "600 K": 20, "900 K": 35}, "doping_at_that_power_factor_per_cm3": {"300 K": 7e+20, "600 K": 8e+20, "900 K": 1e+21}, "seebeck_coefficient_at_that_power_factor_microvolt_per_K": {"300 K": 55, "600 K": 94, "900 K": 115}, "with_a_coefficient_of_at_least_100_microvolt_per_K": {"highest_power_factor_over_relaxation_time_1e10_W_per_m_K2_s": {"300 K": 3.7, "600 K": 20}, "doping_at_that_power_factor_per_cm3": {"300 K": 1e+20, "600 K": 7e+20}, "seebeck_coefficient_at_that_power_factor_microvolt_per_K": {"300 K": 101, "600 K": 101}}, "gap_of_these_bands_eV": 0.01}, "ground_state": {"method": "r²SCAN", "program": "dft", "energy_above_hull_meV_per_atom": 43, "magnetic_order": "none"}, "notes_on_the_results": {"notes": ["The undoped crystal's own electrons and holes change the coefficient by 10 μV/K or more up to 10¹⁹ per cm³ at 300 K, up to 10²⁰ at 600 K and up to 10²⁰ at 900 K, and the second set's often at heavier doping and lower temperature too. Those values, of which some even have their sign reversed, hang on the gap, and on giving electrons and holes the same relaxation time. r²SCAN usually makes a gap too narrow. HSE06 gives these bands a gap of 0.02 eV.", "The bands have a gap of 0.01 eV, against a gap or overlap of under 0.05 eV without spin–orbit coupling. A narrow gap or an overlap can change much with the method, and these results with it.", "Within 0.3 eV of their top, the valence bands have maxima at a point near k = (0, 0.02, 0) (2 valleys), at Γ (one valley, 0.16 eV lower) and at Γ (one valley, 0.24 eV lower). Here k is in the reciprocal axes of the conventional cell. Valleys with a barrier of under 15 meV between them count as one.", "If the real crystal has a gap, even HSE06 may leave it too narrow or closed, since the structure was relaxed without one, which can move the bonds that set it.", "The highest power factor is sought among the dopings of 10¹⁷ to 10²¹ per cm³ that give the coefficient the carriers' own sign, and leave the Fermi level within 0.5 eV of the gap. At 900 K it is still rising at one of those limits. At 300 and 600 K its coefficient is under 100 μV/K in size, so the carriers' own conduction of heat would leave a poor thermoelectric.", "The remaining notes are on the crystal's structure and ground state.", "The ground state's bands, in r²SCAN, touch or overlap only slightly, and that functional can close a real gap."]}, "run_times": {"this_property": ["r²SCAN+SOC single point with band energies, 4 runs (7 atoms, 336 k-points): from 24 s (bands at 92 k-points) to 40 s (bands at 50 k-points) on 16 vCPUs (Intel Xeon), summing to 2.0 min.", "BoltzTraP2, band interpolation and Boltzmann transport (7 atoms, 6 bands, 228 irreducible k-points): 18 s on 4 vCPUs (AMD EPYC).", "BoltzTraP2, band interpolation and search for valleys (7 atoms, 6 bands, 228 irreducible k-points): 14 s on 4 vCPUs (AMD EPYC).", "Together these used 35 vCPU-minutes."]}}